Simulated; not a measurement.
{"formula": "PbMgZnF6", "space_group": "P-31c", "property": "electric field gradients and quadrupole couplings", "method": {"name": "r²SCAN", "program": "dft", "known_error": "In our tests on 74 crystals, 83 quadrupole couplings of various elements lay typically 10% from the measured ones, and within 25% four times in five, though small ones can be far off."}, "notes": ["The gradients are for atoms at rest. Vzz is the tensor's principal value of largest size. A coupling is the size of eQVzz/h, for the isotope's tabulated quadrupole moment Q (Stone, IAEA, INDC(NDS)-0833, 2021).", "Spin–orbit coupling is left out, which can move the gradients at and beside Pb. In our tests it moved some heavy elements' by next to nothing, and Bi's in Bi₂Se₃ by over half.", "We haven't compared a gradient at Pb with measurement, so the known error doesn't cover it.", "The remaining notes are on the crystal's structure and ground state.", "Without spin–orbit coupling, the gap in r²SCAN of a halide of Tl or Pb is typically about 10% too narrow.", "With spin–orbit coupling a gap in r²SCAN is usually too narrow, so it needn't be nearer the real one than the gap without."], "structure": {"cell": {"a": 5.305, "c": 10.461}, "sites": [["Pb", "2b", 0, 0, 0], ["Mg", "2c", "1/3", "2/3", 0.25], ["Zn", "2d", "2/3", "1/3", 0.25], ["F", "12i", 0.0061, 0.3728, 0.1449]], "relaxed_in": "r²SCAN", "starting_structure": "a calculated one from the Alexandria database"}, "values": {"sites": {"Pb": {"Vzz_1e21_V_per_m2": -5.46, "asymmetry": 0.0}, "Mg": {"Vzz_1e21_V_per_m2": 0.23, "asymmetry": 0.0, "isotope": "25Mg", "quadrupole_coupling_size_MHz": 1.1, "highest_NQR_line_MHz": 0.331}, "Zn": {"Vzz_1e21_V_per_m2": 1.05, "asymmetry": 0.0, "Vzz_axis": "along c", "isotope": "67Zn", "quadrupole_coupling_size_MHz": 3.09, "highest_NQR_line_MHz": 0.928}, "F": {"Vzz_1e21_V_per_m2": -4.83, "asymmetry": 0.73}}}, "ground_state": {"method": "r²SCAN", "program": "dft", "energy_above_hull_meV_per_atom": 19, "magnetic_order": "none"}, "run_times": {"this_property": ["r²SCAN single point with electric field gradients (18 atoms, 196 k-points): 15 s on 4 vCPUs (Intel Xeon)."]}}